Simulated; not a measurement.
{"formula": "Ca2Rh4SnGe3", "space_group": "P-4m2", "property": "Mössbauer parameters", "of": {"nucleus": "119Sn"}, "method": {"name": "r²SCAN", "program": "dft", "known_error": "In our tests its isomer shifts missed 27 measured ones by 0.12 mm/s on average, and its splittings were typically a quarter off, and too large for tin(II)."}, "notes": ["The parameters are for atoms at rest. Velocities are for the γ ray of 23.87 keV. The splitting has the sign of eQVzz, for the excited level's tabulated quadrupole moment Q of −132 mb (Stone, IAEA, INDC(NDS)-0833, 2021).", "The isomer shift is against CaSnO₃ or SnO₂, from the density at the nucleus by a straight line that is fitted to the measured shifts of 27 sites. How well it ranks similar crystals hasn't been tested.", "Spin–orbit coupling is left out, which can move the gradients at and beside Sn. In our tests it moved some heavy elements' by next to nothing, and Bi's in Bi₂Se₃ by over half."], "structure": {"cell": {"a": 4.234, "c": 10.363}, "sites": [["Ca", "2g", 0, 0.5, 0.2412], ["Rh", "1a", 0, 0, 0], ["Rh", "1b", 0.5, 0.5, 0], ["Rh", "2g", 0, 0.5, 0.6426], ["Sn", "1c", 0.5, 0.5, 0.5], ["Ge", "1d", 0, 0, 0.5], ["Ge", "2g", 0, 0.5, 0.8783]], "relaxed_in": "r²SCAN", "starting_structure": "a calculated one from the Alexandria database"}, "values": {"sites": {"Sn": {"isomer_shift_mm_per_s": 1.66, "quadrupole_splitting_mm_per_s": 1.08, "Vzz_1e21_V_per_m2": -13.0, "asymmetry": 0, "Vzz_axis": "along c"}}}, "ground_state": {"method": "r²SCAN", "program": "dft", "energy_above_hull_meV_per_atom": 61, "magnetic_order": "none"}, "notes_on_the_results": {"notes": ["By Löwdin's projections, Sn's valence shell holds 1.31 s and 2.65 p electrons, of which the p orbital along the axis of Vzz holds 1.03 electrons, and the two across it 0.81 each on average. These counts move charge from anions to cations, so they compare only between sites with like neighbours, and to about 0.03 electron. In our tests such counts followed large changes of a gradient, but not always those of about 10%. In a few test crystals an s electron was worth about +3.6 mm/s of shift, and a p electron −0.4."]}, "run_times": {"this_property": ["r²SCAN single point with electric field gradients (10 atoms, 2,250 k-points): 32 s on 16 vCPUs (AMD EPYC).", "r²SCAN single point with electric field gradients (10 atoms, 968 k-points): 50 s on 4 vCPUs (AMD EPYC).", "r²SCAN single point (10 atoms, 486 k-points): 46 s on 4 vCPUs (AMD EPYC).", "Together these used 15 vCPU-minutes."]}}